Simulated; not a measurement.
{"formula": "K6IBr5", "space_group": "C2/m", "property": "effective masses", "method": {"name": "r²SCAN+rVV10 without spin–orbit coupling or phonons, as the bare bands' conductivity masses, averaged over each edge's carriers at 300 K", "program": "The DFT code and BoltzTraP2 26.3.1", "known_error": "We have no test on bands as narrow as its holes', whose masses depend strongly on the functional, and whose real carriers often hop as small polarons, while in our tests the electrons' masses of 12 semiconductors were 8% off HSE06's."}, "notes": ["A carrier's mass is the harmonic mean over directions.", "The distance to the next band is the least at one k-point, among the states within 0.1 eV of the edge.", "Spin–orbit coupling on its heavy atoms can change the masses markedly.", "The remaining notes are on the crystal's structure and ground state.", "The gap of a halide in r²SCAN+rVV10 is typically 25 to 35% too narrow, by our tests.", "With spin–orbit coupling a gap in r²SCAN+rVV10 is usually too narrow, so it needn't be nearer the real one than the gap without."], "structure": {"cell": {"a": 8.112, "b": 14.046, "c": 8.109, "beta": 109.51}, "sites": [["K", "4i", 0.2597, 0, 0.7445], ["K", "8j", 0.2421, 0.3275, 0.7441], ["I", "2a", 0, 0, 0], ["Br", "2d", 0, 0.5, 0.5], ["Br", "4g", 0, 0.3331, 0], ["Br", "4h", 0, 0.1636, 0.5]], "relaxed_in": "r²SCAN+rVV10", "starting_structure": "a calculated one from the Alexandria database"}, "values": {"electron_mass_mₑ": 0.38, "electron_density_of_states_mass_mₑ": 0.38, "effective_density_of_conduction_states_at_300_K_per_cm3": 5.8e+18, "conduction_bottom_at": "Γ", "distance_to_the_next_conduction_band_eV": 1.71, "hole_mass_mₑ": 6.2, "hole_masses_by_direction_mₑ": {"at 9° from [101]": 4.3, "at 9° from [10−1]": 7.8, "along b": 8.1}, "hole_density_of_states_mass_mₑ": 5.8, "effective_density_of_valence_states_at_300_K_per_cm3": 3.5e+20, "valence_top_at": "Γ", "distance_to_the_next_valence_band_eV": 0.0}, "ground_state": {"method": "r²SCAN+rVV10", "program": "dft", "energy_above_hull_meV_per_atom": 5, "magnetic_order": "none"}, "run_times": {"this_property": ["r²SCAN+rVV10 single point with band energies, 5 runs (12 atoms, 3×3×3 k-mesh): from 6 s (bands at 110 k-points) to 29 s (bands at 320 k-points) on 16 vCPUs (Intel Xeon), summing to 83 s.", "r²SCAN+rVV10 single point with band energies (12 atoms, 3×3×3 k-mesh, bands at 5 k-points): 7 s on 4 vCPUs (Intel Xeon).", "BoltzTraP2, band interpolation and Boltzmann transport (12 atoms, 5 bands, 330 irreducible k-points): 18 s on 4 vCPUs (Intel Xeon).", "Together these used 24 vCPU-minutes."]}}